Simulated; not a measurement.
{"formula": "Ti4Ni15Zn", "space_group": "P4/mmm", "property": "plasma frequency and Fermi velocity", "method": {"name": "r²SCAN", "program": "The DFT code and BoltzTraP2 26.3.1", "known_error": "In our tests on 28 metals, its plasma frequencies missed the measured ones by 13% in the median and were mostly too high, most of all in the magnets Fe and FeSn, at 1.7 and 2.6 times the measured."}, "notes": ["BoltzTraP2 interpolated the bands from 588 irreducible k-points. The sums over the Fermi surface are at 300 K, without spin–orbit coupling. The plasma frequency is Drude's, unscreened. All electrons are taken to have one mean free path λ, which isn't calculated. Correlations that make electrons heavier are left out.", "These are the figures of the magnetic order that is given, and can change much with that order.", "The remaining notes are on the crystal's structure and ground state.", "r²SCAN can give a metal moments that are too large, or that the real one lacks, and can choose the wrong order."], "caution": "The crystal's structure or ground state is in some doubt; see the notes after the results.", "structure": {"cell": {"a": 3.567, "c": 17.76}, "sites": [["Ti", "2g", 0, 0, 0.1958], ["Ti", "2g", 0, 0, 0.3989], ["Ni", "1c", 0.5, 0.5, 0], ["Ni", "2e", 0, 0.5, 0.5], ["Ni", "2h", 0.5, 0.5, 0.1993], ["Ni", "2h", 0.5, 0.5, 0.3999], ["Ni", "4i", 0, 0.5, 0.0984], ["Ni", "4i", 0, 0.5, 0.2994], ["Zn", "1a", 0, 0, 0]], "relaxed_in": "r²SCAN", "starting_structure": "a calculated one from the Alexandria database"}, "values": {"plasma_frequency_eV": 2.33, "rms_fermi_velocity_1e5_m_per_s": 3.16, "resistivity_times_mean_free_path_1e-16_ohm_m2": 36.8, "lowest_plasma_frequency_eV": 1.76, "highest_plasma_frequency_eV": 2.57, "resistivity_times_mean_free_path_along_best_axis_1e-16_ohm_m2": 28.2, "resistivity_times_mean_free_path_along_worst_axis_1e-16_ohm_m2": 94.6, "spin_polarisation_of_current_percent": 3}, "ground_state": {"method": "r²SCAN", "program": "dft", "energy_above_hull_meV_per_atom": 1, "magnetic_order": "ferromagnetic", "kind_of_order_is_decided_in_this_method": false}, "notes_on_the_results": {"notes": ["The plasma frequency is 2.57 eV in the ab plane and 1.76 along c, with a root mean square of 2.33.", "The resistivity times λ is 28.2 × 10⁻¹⁶ Ω m² in the ab plane and 94.6 along c, with a harmonic mean of 36.8.", "The mean plasma frequency is 1.67 eV for the majority spin and 1.63 eV for the minority spin, which add in squares. In these sums the two spins have 0.04 and 0.19 states per eV and atom, with root-mean-square velocities of 5.29 and 2.44 × 10⁵ m/s. With one relaxation time, the current's spin polarisation is 3%, in favour of the majority spin.", "The remaining notes are on the crystal's structure and ground state.", "The magnetic order is undecided, since the lowest states are too close to rank with confidence."]}, "run_times": {"this_property": ["r²SCAN single point with band energies, 13 runs (20 atoms, 968 k-points, spin-polarised): from 78 s (bands at 128 k-points) to 2.4 min (bands at 160 k-points) on 16 vCPUs (Intel Xeon), summing to 22 min.", "BoltzTraP2, band interpolation and Boltzmann transport, 4 runs (20 atoms): from 5 s (29 bands, 45 irreducible k-points) to 18 s (30 bands, 588 irreducible k-points) on 4 vCPUs (AMD EPYC), summing to 44 s.", "Together these used 6.0 vCPU-hours."]}}